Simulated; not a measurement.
{"film": "amorphous In–Ga–Zn oxide (In:Ga:Zn = 2:1:1)", "defect": "two H in an oxygen vacancy", "series": "Pairs of H in oxygen vacancies in amorphous In–Ga–Zn oxide (In:Ga:Zn = 2:1:1), from site to site", "method": "Plane-wave PAW DFT in our DFT code, at the one k-point (¼, ¼, ¼) and at the film's own fixed lattice. r²SCAN found the structures, with the middle of a smooth cutoff at 330 eV in the searches and then at 540 eV. HSE06, DD-PBE0 and HISS are single points at those structures, at 510 eV. DD-PBE0 has 1/ε∞ = 0.267 of exact exchange, by the film's calculated ε∞, and HISS is a double range-separated hybrid. An even number of electrons was relaxed without spin, and then tested for a lower magnetic state in r²SCAN, but in the hybrids only at saddles with a narrow gap. \"HSE06, relaxed\" is no single point, but has each structure converged again in HSE06. At each charge DFT relaxed starting structures about the site, and for a full shell that stayed there a learned potential proposed more. The lowest form at the site was taken, which needn't be the lowest in the cell. Where hops were searched, it then settled, step by step, into any lower minimum that it reaches with its electrons kept, either over less than 0.2 eV or, if that minimum is no hop away, by a way no higher than its lowest hop. Values are for the settled form unless they say otherwise. At charge 0 only forms with both H on metals were searched, and others may lie lower. At +2, which was searched less widely, the pair is H₂, or one H on metal with a hydroxyl near it. A formation energy has the Fermi level at the conduction edge, counts O from ½O₂ and H from ½H₂ at rest, and has Kumagai and Oba's correction for a charge's images. A level (q/q′) is the Fermi level at which those charges tie. Levels are counted from the same method's conduction edge in the perfect cell, with its atoms at rest, so a negative one is in the gap and a positive one in the band. That edge is at Γ, from a 2×2×2 mesh. Electrons that spread over more than a quarter of the atoms are the band's, and give no value. Atoms' shares and charges, lengths and harmonic wavenumbers are r²SCAN's. A free energy adds the ideal gas and three modes for each atom that comes or goes, and no other change in the film's vibrations or edges. To see whether the glass itself had relaxed, each full shell's form was undone, with any missing O put back in the best of up to 25 holes. A form one hop away wasn't, and may include such a gain. It's the end of one of the lowest few hops, and others may end lower. In, Ga and Zn count as bonded to O within 2.65, 2.35 and 2.5 Å, and to H within 2.45, 2.2 and 2.25. A bond to O is broken or made if it passes that by 0.15 Å on both sides. Coordinates are in Å from the O, the vacant site, the H or the middle of two H.", "film's_making": "The film is modelled by 8 cubic, periodic and stoichiometric cells of 171 atoms, with no surface and no hydrogen of their own. A learned potential cooled each from a melt, at 10 K/ps from 1,900 to 700 K, at no pressure. r²SCAN relaxed the cells to zero pressure, though a cube keeps a shear stress of about 1 GPa, and aged them: it put a vacancy (neutral, and +2) or a proton at each O, or a hydride beside each metal atom, relaxed, undid that and relaxed again, and kept any form that was over 0.04 eV lower with no O–O or metal–metal bond. A wider search can still find lower ones. A sputtered or ALD film isn't made so, and its structure may differ.", "known_errors": "At 34 sites r²SCAN's search was repeated with twice the effort and another seed. Of their 60 forms, 49 kept their energy within 0.05 eV. Seven came out lower, by up to 0.4 eV (about 30% of r²SCAN's gap), and four higher, by up to 0.75. Forms in five compositions were relaxed again in cells eight times as large, in r²SCAN at the lower cutoff and with no new search. Some bare vacancies then gave their electrons to the band, and fell by 0.4 to 1.5 eV (30% of r²SCAN's gap or more), so the small cell can hold forms that a film wouldn't. They were all three neutral ones whose filled level lay within 0.3 eV of the conduction edge, three of 13 from there to 0.7, and seven of nine at +1 within 0.6, but none of 13 deeper forms. With electrons kept at the defect, 39 levels moved by 0.05 eV (root mean square; 4% of that gap), and 81 formation energies by 0.06, but 20 others, in which more than five atoms move over 0.5 Å, by 0.18 (15%). At the same structures, 16 r²SCAN levels differed in VASP by 0.04 eV, and 40 formation energies by 0.07 (root mean squares; 3 and 5% of the gap). From each method's conduction edge, 29 levels lay on average 0.57 eV higher in r²SCAN than in the RPA with G₀W₀'s edge, and 0.40 higher in HSE06 (19 and 14% of G₀W₀'s gap). DD-PBE0's and HISS's differed from the RPA's by 2 and 5% of it (root mean squares), though their gaps are 17% wider.", "lab_check": "We found no measured thermodynamic level or formation energy of this defect in an amorphous film, so those and their trends with composition are unchecked. HSE06's gap of amorphous InGaZnO₄ is 21% under measured ones, and DD-PBE0's and HISS's are 8 to 9% over.", "cell": {"atoms": "In36 Ga18 Zn18 O99", "side_Å": 13.0, "film's_density_g/cm³": 6.1}, "site": "cell 3, site 146 (InGaZn), an O that was chosen at random, apart from its cell's others", "that_O_in_the_perfect_film": {"its_metals_(and_how_many_O_each_has)": "Ga at 1.84 Å (5 O), Zn at 1.86 Å (4 O), In at 2.14 Å (6 O)", "Bader_charge_e": -1.29, "electron's_potential_energy_over_the_mean_at_O_eV": -0.17}, "cell's_gap_eV": {"r²SCAN": 1.32, "HSE06": 2.39, "DD-PBE0": 3.25, "HISS": 3.36, "HSE06, relaxed": 2.46}, "calculated_static_permittivity_in_the_correction": 13.8, "charges": [{"charge": "+2", "starting_structures": "31, of which 3 went to another place or bonding", "hydrogen_is": "one H on metal and a hydroxyl", "hydrogen": [{"nearest_O_Å": 2.513, "its_metals": "Ga at 1.71 Å (3 O), Zn at 1.85 Å (4 O), In at 2.23 Å (5 O)", "other_H_Å": 2.32, "Bader_charge_e": -0.47}, {"nearest_O_Å": 0.986, "next_O_Å": 1.69, "between_those_O_Å": 2.64, "nearest_O's_metals": "In at 2.24 Å (5 O), In at 2.29 Å (6 O), In at 2.31 Å (5 O)", "other_H_Å": 2.32, "Bader_charge_e": 0.61}], "from_the_chosen_site_Å": 1.4, "film's_change": {"furthest_move": "Zn by 1.36 Å", "move_over_0.5_Å": "3 Zn, 4 O and 1 In", "bonds_broken": "2 In–O and 2 Zn–O", "bonds_made": "3 In–O and 3 Zn–O"}, "atoms_within_3.5_Å_xyz": "H 0.11 -0.75 -0.87; H -0.11 0.75 0.87; O -0.29 1.64 0.49; O 0.72 -0.55 1.55; Zn 1.80 -0.89 -0.13; Ga -0.59 -1.97 0.11; In -0.56 1.21 -1.69; O -2.40 0.50 -1.22; O 1.36 2.10 -1.81; O -2.06 -2.07 1.19; O 0.87 -3.00 0.74; O 3.28 0.23 -0.44; In 1.61 1.01 2.76; O -1.45 -2.77 -1.35; In 1.42 3.13 0.07", "H's_wavenumbers_cm⁻¹": [3265, 1290, 1101, 1072, 896, 796], "formation_energy_eV": {"r²SCAN": 1.91, "HSE06": 2.05, "DD-PBE0": 2.78, "HISS": 2.93, "HSE06, relaxed": 2.19}, "of_which_the_images'_correction_in_r²SCAN_eV": 0.34, "to_add_for_a_free_energy_eV": {"note": "Those two gases can't be in equilibrium together. In H₂, water sets a far lower potential for O, which wasn't calculated."}}, {"charge": "+1", "starting_structures": "2, of which 1 gave electrons to the conduction band", "hydrogen_is": "two H on metals", "hydrogen": [{"nearest_O_Å": 2.438, "its_metals": "Zn at 1.68 Å (3 O), Ga at 1.70 Å (4 O)", "other_H_Å": 1.942, "Bader_charge_e": -0.32}, {"nearest_O_Å": 2.238, "its_metals": "Zn at 1.63 Å (3 O), In at 2.09 Å (5 O)", "other_H_Å": 1.942, "Bader_charge_e": -0.21}], "from_the_chosen_site_Å": 0.41, "film's_change": {"furthest_move": "Zn by 1.16 Å", "move_over_0.5_Å": "2 Zn and 2 O", "bonds_broken": "2 Zn–O", "bonds_made": "2 Zn–O"}, "formation_energy_eV": {"r²SCAN": 5.16, "HSE06": 5.51, "DD-PBE0": 5.91, "HISS": 6.23}, "of_which_the_images'_correction_in_r²SCAN_eV": 0.07}, {"charge": "0", "starting_structures": "39", "hydrogen_is": "two H on metals", "hydrogen": [{"nearest_O_Å": 2.282, "its_metals": "Ga at 1.58 Å (3 O), Zn at 1.65 Å (2 O)", "other_H_Å": 2.255, "Bader_charge_e": -0.41}, {"nearest_O_Å": 2.496, "its_metals": "Zn at 1.64 Å (2 O), In at 1.89 Å (5 O)", "other_H_Å": 2.255, "Bader_charge_e": -0.43}], "from_the_chosen_site_Å": 0.49, "film's_change": {"furthest_move": "Zn by 1.21 Å", "move_over_0.5_Å": "3 Zn and 2 O", "bonds_broken": "3 Zn–O", "bonds_made": "2 Zn–O"}, "atoms_within_3.5_Å_xyz": "H -0.01 -0.17 1.11; H 0.01 0.17 -1.11; Zn 1.19 -0.14 -0.01; In -0.85 1.77 -0.60; Ga -0.85 -1.47 1.48; O -0.33 2.16 1.52; O -1.61 -2.15 -0.18; O 2.23 -1.55 -0.81; O -2.72 1.08 -0.18; O 2.82 0.74 0.49; O 1.10 2.72 -0.95; Ga -1.24 -2.18 -1.98; O 0.52 -2.57 2.11; O -0.27 -0.16 3.38; O 0.06 -1.49 -3.11; O -0.95 1.63 -2.89", "H's_wavenumbers_cm⁻¹": [1950, 1540, 1193, 1158, 752, 573], "formation_energy_eV": {"r²SCAN": 4.22, "HSE06": 4.08, "DD-PBE0": 4.07, "HISS": 4.18, "HSE06, relaxed": 4.09}, "to_add_for_a_free_energy_eV": {"for its H, against 0.05 bar of H₂": {"100 °C": 0.68}, "note": "Those two gases can't be in equilibrium together. In H₂, water sets a far lower potential for O, which wasn't calculated."}}], "level_(+2/0)_from_the_conduction_edge_eV": {"r²SCAN": 1.15, "HSE06": 1.02, "DD-PBE0": 0.64, "HISS": 0.63, "HSE06, relaxed": 0.95}, "stable_charge_at_the_conduction_edge,_before_any_hop": {"r²SCAN": "+2", "HSE06": "+2", "DD-PBE0": "+2", "HISS": "+2", "HSE06, relaxed": "+2"}, "those_methods_agree_on_it": true, "formation_energy_of_this_site's_vacancy_with_no_H,_before_any_settling_elsewhere,_by_charge_eV": {"+2": {"r²SCAN": 2.66, "HSE06": 2.87, "DD-PBE0": 3.65, "HISS": 4.09, "HSE06, relaxed": 3.02}, "0": {"r²SCAN": 3.57, "HSE06": 3.37, "DD-PBE0": 3.41, "HISS": 3.68, "HSE06, relaxed": 3.4}}, "energy_of_filling_it_from_H₂,_for_each_H,_with_electrons_at_the_conduction_edge_eV": {"from charge 0 to 0": {"r²SCAN": 0.32, "HSE06": 0.35, "DD-PBE0": 0.33, "HISS": 0.25, "HSE06, relaxed": 0.34}, "from charge +2 to 0": {"r²SCAN": 0.78, "HSE06": 0.6, "DD-PBE0": 0.21, "HISS": 0.05, "HSE06, relaxed": 0.53}}, "notes": ["At charge +2, the film doesn't go back once the defect is undone, but in r²SCAN stays 0.28 eV over where it began.", "At charge +1, in relaxed HSE06, the electrons lie in the conduction band, so there is no value.", "At charge +1, the program warns of gap_may_close in relaxed HSE06.", "At charge +1, relaxing in HSE06 led to another structure, with a move of 1.4 Å, so that has no value."], "note_on_the_runs": "A run of rough relaxations has up to four, with the time of all and the steps of the longest.", "run_times": ["rough r²SCAN relaxations of a search, in our DFT code, 36 runs (171 to 172 atoms): 52 to 762 s each on 8 vCPUs (AMD EPYC, Intel Xeon).", "relaxations with a learned potential, and not DFT, 2 runs (172 atoms): 7 to 8 s each on one shared H100.", "r²SCAN relaxation and single point, in our DFT code, 5 runs (171 to 172 atoms): 244 to 428 s each on 8 vCPUs (AMD EPYC, Intel Xeon).", "single points in HSE06, DD-PBE0, HISS, with the search for lower states, in our DFT code, 4 runs (171 to 172 atoms): 38 to 174 s each on one H200.", "HSE06 relaxation and single point, in our DFT code, 4 runs (171 to 172 atoms): 24 to 71 s each on one H200.", "r²SCAN force constants by finite differences, in our DFT code, 3 runs (171 to 172 atoms): 229 to 627 s each on 8 vCPUs (AMD EPYC).", "the molecule O₂ in each method, in our DFT code (2 atoms): 291 s on 8 vCPUs (AMD EPYC).", "the molecule H₂ in each method, in our DFT code (2 atoms): 179 s on 8 vCPUs (AMD EPYC).", "single points in r²SCAN, HSE06, DD-PBE0, HISS, with the search for lower states, in our DFT code (171 atoms): 134 s on one H200.", "single points in HSE06, with the search for lower states, in our DFT code (171 atoms): 36 s on one H200."]}